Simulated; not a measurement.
{"fragment": "AlH(CH3)2I", "formula": "AlC2H7I", "face": "η₂-CuAl(001)", "about": "Part of a network of reactions for the thermal atomic layer deposition of CuAl on itself. The slab was cut from the crystal at rev-vdW-DF2's lattice (a = 12.064, b = 4.085, c = 6.914 Å), and is 11.3 Å thick, with its lowest 70% of atoms held and Al and Cu outermost. That cell is monoclinic, with β = 124.9°. In rev-vdW-DF2 it had the lowest surface energy of 43 endings of 6 low-index faces that aren't polar, each in its smallest cell, at chemical potentials midway between those of the film's equilibria with its two neighbouring solids. In rev-vdW-DF2's tests of this slab with Cl, CO and an adatom, a finer k-mesh than the energies' moved an energy of adsorption by up to 0.02 eV (1.6%), a wider cell (where the site was the same) by 0.01 eV (1.1%), and more held layers by 0.05 eV (3.6%), where the percentages are of those energies' mean size. The film is taken to be this form of the crystal, though it may grow in another, or be amorphous.", "method": "Plane-wave PAW DFT. rev-vdW-DF2 made the structures and vibrations, from starts that learned potentials proposed, and r²SCAN+rVV10, optB88-vdW and RPBE are single points on those structures. optB88-vdW is close kin to rev-vdW-DF2, so their agreement shows little, and RPBE has no dispersion, so it binds large fragments too weakly. A star marks what is adsorbed. Each fragment is alone in its cell on a clean face, where a film that grows is crowded and rough. Energies are electronic, with no zero-point energy unless they say so. The slab is Al60Cu55, with its lowest 80 atoms held, in a cell of 1.23 nm² by 30 Å, with a dipole correction. Its k-mesh is 2×2 shifted for structures and 3×3 shifted for energies, which are extrapolated from a Gaussian smearing of 0.2 eV. Each energy had a search for lower electronic states. rev-vdW-DF2's also tested for a magnet, and the other methods have spin only where it found one. Free molecules and solids were relaxed in rev-vdW-DF2 too, in cells and meshes of their own, and each method has one cutoff for them and the slab. Atoms count as bonded within 1.22 times the sum of their covalent radii plus 0.1 Å, and hollows of different stacking aren't told apart. Wavenumbers are with the slab held still, so by the reduced mass the stretch of a bond to one of its atoms is too low, by up to about half where that atom is much the lighter.", "search": "The learned potential PET-MAD relaxed 112 starts, which were made by docking it at random sites. It then tried 64 changes to the lowest. Another learned potential relaxed 144 more starts. DFT relaxed 5 of the proposed structures.", "known_errors": ["Against 9 binding energies of H, O and small molecules on Ru, Rh and Ir, derived from measurements, the mean absolute error was 0.33 eV (29% of the mean size) in rev-vdW-DF2, 0.49 (43%) in r²SCAN+rVV10, 0.33 (29%) in optB88-vdW and 0.29 (25%) in RPBE. In rev-vdW-DF2, all of them were too strong. RPBE's error is mostly that of NH₃ and two alkanes, which it binds too weakly or not at all. In rev-vdW-DF2, 7 differences between them of over 0.2 eV (0.61 on average) were 25% off, and 100% had the right sign. So rev-vdW-DF2 missed our pass mark (0.2 eV and 25%, with differences under 50% off and 85% right in sign). Trends between faces are barely tested. No measured case had a halogen, a precursor or a large ligand, or was on Mo or a compound.", "In all 26 whole reactions that were checked against tabulated enthalpies (of metal halides, carbonyls and RuO₄), all four methods put the way from the gaseous precursor to the film too far uphill, by a mean 1.6 to 1.9 eV a molecule (47% to 57% of the mean size). Their spread doesn't show this error, and how it's shared among the steps is unknown.", "A random 75 early fragments were searched again, about three times as hard and from another seed. In rev-vdW-DF2 that found a state over 0.1 eV lower (3% of a mean formation energy) in 6 of them, by at most 0.8 eV. The larger ones among them had had about 50 to 65 starts on PET-MAD, where later ones have 112."], "first_starts_that_became_something_else_on_PET-MAD": {"AlH(CH3)2* + I*": 38, "AlH(CH3)I* + CH3*": 6, "Al(CH3)2I* + H*": 3, "AlH(CH3)* + CH3* + I*": 1}, "formation_energy_eV": {"reaction": "Al(solid) + 2 CH4(g) + HI(g) → AlH(CH3)2I* + H2(g)", "rev-vdW-DF2": -1.64, "r²SCAN+rVV10": -1.69, "optB88-vdW": -2.0, "RPBE": -0.69, "range": "1.31 eV, 87% of their mean size (0.36 eV without RPBE)", "signs": "agree"}, "in_rev-vdW-DF2": {"bonded": "H to 1 Al; I to 1 Al", "bonds_to_the_slab_Å": {"H10–Al(s)": [1.68], "I11–Al(s)": [2.79]}, "own_bonds_Å": {"Al1–C2": 1.96, "Al1–C6": 1.96, "Al1–H10": 1.7, "Al1–I11": 2.71}, "bader_charge_e": -0.82, "bader_charges_e": {"Al1": 2.22, "C2": -0.72, "C6": -0.72, "I11": -0.75}, "work_function_eV": {"clean": 4.09, "with_it": 4.21}, "largest_move_of_a_slab_atom_Å": 0.3, "poses_and_their_eV_above_it_on_the_structures_mesh": [["H to 1 Al; I to 1 Al", 0.0], ["Al to 1 Al and 1 Cu; C to 1 Al; H to 1 Cu; I to 1 Al", 0.32]], "structure_Å": "Al1 0.00 0.00 3.29; C2 -0.47 -1.49 4.47; H3 -1.57 -1.56 4.58; H4 -0.11 -2.45 4.07; H5 -0.05 -1.36 5.47; C6 -0.52 1.88 3.47; H7 -1.60 2.01 3.30; H8 0.02 2.54 2.77; H9 -0.31 2.26 4.49; H10 -0.41 -0.46 1.70; I11 2.65 -0.14 2.77; Al(s) -0.67 -1.00 0.13; Al(s) 2.67 0.61 0.08"}, "run_times": ["a search for a fragment's poses with the learned potential PET-MAD (126 atoms): 862 s on 16 vCPUs (AMD EPYC).", "relaxations with a learned potential, and not DFT (126 atoms): 35 s on one shared H100.", "rev-vdW-DF2 relaxation of a slab, 6 runs (115 to 126 atoms): 109 to 956 s each on 16 vCPUs (AMD EPYC, Intel Xeon).", "rev-vdW-DF2 single point on a slab, with a search for lower electronic states, 3 runs (115 to 126 atoms): 36 to 616 s each on 16 vCPUs (AMD EPYC, Intel Xeon).", "r²SCAN+rVV10 single point on a slab, with a search for lower electronic states, 2 runs (115 to 126 atoms): 228 to 295 s each on 16 vCPUs (AMD EPYC).", "optB88-vdW single point on a slab, with a search for lower electronic states, 2 runs (115 to 126 atoms): 76 to 135 s each on 16 vCPUs (AMD EPYC, Intel Xeon).", "RPBE single point on a slab, with a search for lower electronic states, 2 runs (115 to 126 atoms): 85 to 193 s each on 16 vCPUs (AMD EPYC, Intel Xeon).", "rev-vdW-DF2 force constants of an adsorbate by finite differences in the DFT code, 2 runs (126 atoms): 1,394 to 1,446 s each on 16 vCPUs (AMD EPYC, Intel Xeon)."]}